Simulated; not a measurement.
{"formula": "K2CN4O5", "space_group": "P2_1/c", "property": "refractive index and optical absorption", "method": {"name": "r²SCAN by independent particles, moved to HSE06's gap, without excitons, local fields, phonons or spin–orbit coupling", "program": "dft", "known_error": "In our tests on 54 crystals with direct gaps over 1.2 eV, it missed the refractive index measured below the gap by 3% on average, while Abbe numbers were about a quarter too high, and absorption near the edge was often only half the measured."}, "notes": ["Local fields, which are strong in a molecule or a molecular ion, would lower the index most along its bonds, and can halve the birefringence, though they hardly changed a carbonate's.", "Coordinates of k are in the reciprocal axes of the conventional cell.", "The remaining notes are on the crystal's structure and ground state.", "The gap in r²SCAN is typically 20 to 30% too narrow, by our tests."], "structure": {"cell": {"a": 6.821, "b": 7.35, "c": 14.076, "beta": 110.03}, "sites": [["K", "4e", 0.1347, 0.0304, 0.2223], ["K", "4e", 0.3432, 0.2435, 0.4848], ["C", "4e", 0.2304, 0.6084, 0.1349], ["N", "4e", 0.1626, 0.7044, 0.9683], ["N", "4e", 0.2825, 0.6123, 0.0478], ["N", "4e", 0.3941, 0.0192, 0.793], ["N", "4e", 0.4127, 0.5603, 0.2131], ["O", "4e", 0.006, 0.7054, 0.4651], ["O", "4e", 0.0633, 0.6483, 0.145], ["O", "4e", 0.2223, 0.7022, 0.893], ["O", "4e", 0.2366, 0.108, 0.7918], ["O", "4e", 0.4491, 0.5134, 0.6272]], "relaxed_in": "r²SCAN", "starting_structure": "a calculated one from the Materials Cloud three-dimensional crystals database, as copied in the data set Massive Atomic Diversity"}, "values": {"refractive_index_at_long_wavelengths": 1.69, "electronic_permittivity": 2.85, "refractive_index_at_589_nm": 1.73, "refractive_index_at_589_nm_by_polarisation": {"along b": 1.55, "at 3° from a": 1.72, "nearly perpendicular to the ab plane": 1.92}, "birefringence_at_long_wavelengths": 0.318, "birefringence_at_589_nm": 0.369, "abbe_number": 21, "onset_of_direct_absorption_at_1_per_μm_eV": 4.39, "onset_above_band_gap_eV": 0.07, "onset_of_direct_absorption_at_10_per_μm_eV": 4.52, "direct_absorption_at_589_nm_per_μm": 0, "efficiency_of_an_ideal_solar_cell_0.5_μm_thick_by_direct_absorption_percent": 0.0}, "ground_state": {"method": "r²SCAN", "program": "dft", "energy_above_hull_meV_per_atom": 390, "magnetic_order": "none"}, "notes_on_the_results": {"notes": ["Every transition is moved up by 1.18 eV, which makes the least direct gap 4.37 eV, as in HSE06. The band gap in HSE06 is 4.33 eV, and without phonons nothing is absorbed between the two.", "The transition across r²SCAN's least direct gap, at the zone-boundary point k = (0.5, 0, 0), is forbidden or nearly so: its Kane energy 2|p|²/m is under 0.01 eV. The first transition at that point whose mean Kane energy is 1 eV or more lies 1.13 eV higher.", "Some polarisation reaches 1 per μm at 4.38 eV, and at 4.55 eV all of them do, a spread of 0.18 eV. The first polarisation lies at 31° from c and the last at 3° from a, 81° apart.", "Up to 11 eV, the mean ε₂, smoothed by 0.1 eV, has 8 peaks, of which the lowest in energy and the most prominent are 3.8 at 4.7 eV, 3.0 at 5.4 eV, 4.0 at 6.2 eV and 2.1 at 7.1 eV.", "The onsets share the error of HSE06's gap. In our tests on crystals other than halides to which it gave 4 to 6 eV, HSE06 missed 14 measured band gaps by 0.4 eV on average, nearly always too narrow, and 28 edges of absorption by as much, either way."]}, "run_times": {"this_property": ["HSE06 single point with band energies (48 atoms, 12 k-points, bands at 6 k-points): 38 s on 32 vCPUs (Intel Xeon).", "r²SCAN single point with independent-particle optics (48 atoms, 24 k-points, 286 bands, k·p interpolation between the k-points): 54 s on 16 vCPUs (Intel Xeon).", "r²SCAN single point with independent-particle optics (48 atoms, 24 k-points, 1 k-point for the optics, 75 empty bands): 41 s on 16 vCPUs (Intel Xeon).", "Together these used 46 vCPU-minutes."]}}